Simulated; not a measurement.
{"series": "A free film of antipolar orthorhombic (Pbca) ZrO2 with (010) faces, 6 layers of cations thick, at its crystal's own lattice, with both faces ended alike", "what_changes": "the ending", "about": "These values are gathered from the members' own records, and the series may have further members that aren't given here. A pair of members is compared in the methods that have both. The methods disagree on it if two put it in opposite orders, each by more than any stated margin, and it's otherwise too close to tell if one is within that margin. Signs are counted likewise. A percentage is null where the mean size is within the margin. Agreement between methods doesn't show that they're right.", "quantities": [{"quantity": "the film's gap, in eV", "methods_and_checks": [{"for": ["bare"], "about": "Single points, in VASP unless another code is named, on r²SCAN+rVV10 structures that the learned potential PET-MAD searched, at 0 K with static nuclei. One-shot HSE06 is HSE06's energy and levels on r²SCAN+rVV10's orbitals, without self-consistency. The crystals' ionisation energies in HSE06, one-shot or self-consistent, against 9 from photoemission on oxides and GaN: 7% off on average (our mark is 10%), and 3 are too large in size; the changes between them are 71% off (mark 50%), and 24 of 27 go the right way. This missed our marks. A search with twice the effort, from another seed, found a lower form, by over 0.02 J/m², in 0 of 40 bare films that keep their phase. The largest gain was 0.00 J/m², or 0% of their mean surface energy. The records give the forms so found, but a film with no such start may have missed as much. One-shot gaps are wider than self-consistent ones by 10% in TiO2, 32% in CeO2, and within 5% of them in our other compounds that had both."}, {"for": ["2 × (H2O taken up) on each face", "5 × (H2O taken up) on each face", "2 × (HF taken up) on each face", "2 × (O replaced by NH) on each face"], "about": "Single points, in VASP unless another code is named, on r²SCAN+rVV10 structures that the learned potential PET-MAD searched, at 0 K with static nuclei. One-shot HSE06 is HSE06's energy and levels on r²SCAN+rVV10's orbitals, without self-consistency. The crystals' ionisation energies in HSE06, one-shot or self-consistent, against 9 from photoemission on oxides and GaN: 7% off on average (our mark is 10%), and 3 are too large in size; the changes between them are 71% off (mark 50%), and 24 of 27 go the right way. This missed our marks. A search with twice the effort, from another seed, found a lower form, by over 0.02 J/m², in 3 of 34 films with an ending or moved ions that keep their phase. The largest gain was 0.09 J/m², or 8% of their mean surface energy. The records give the forms so found, but a film with no such start may have missed as much. With hydrogen on the faces, the levels depend on which of several nearly tied arrangements is lowest. In 33 of our first 94 watered films with several forms, those within 0.1 eV of each other differed by over 0.5 eV in the vacuum's step, and by up to 1.9 eV, or 30% of an ionisation energy. One-shot gaps are wider than self-consistent ones by 10% in TiO2, 32% in CeO2, and within 5% of them in our other compounds that had both."}, {"for": ["2 × (O replaced by 2 F) on each face"], "about": "Single points, in VASP unless another code is named, on r²SCAN+rVV10 structures that the learned potential PET-MAD searched, at 0 K with static nuclei. One-shot HSE06 is HSE06's energy and levels on r²SCAN+rVV10's orbitals, without self-consistency. The crystals' ionisation energies in HSE06, one-shot or self-consistent, against 9 from photoemission on oxides and GaN: 7% off on average (our mark is 10%), and 3 are too large in size; the changes between them are 71% off (mark 50%), and 24 of 27 go the right way. This missed our marks. A search with twice the effort, from another seed, found a lower form, by over 0.02 J/m², in 3 of 34 films with an ending or moved ions that keep their phase. The largest gain was 0.09 J/m², or 8% of their mean surface energy. The records give the forms so found, but a film with no such start may have missed as much. One-shot gaps are wider than self-consistent ones by 10% in TiO2, 32% in CeO2, and within 5% of them in our other compounds that had both."}], "members": [{"member": "bare", "note": "A film that we count as having left this phase is 0.05 J/m² lower in r²SCAN+rVV10.", "r²SCAN+rVV10": 3.62, "one-shot HSE06": 4.85}, {"member": "2 × (H2O taken up) on each face", "note": "The bare film that its change counts from is only metastable, 0.05 J/m² over one that has left the phase, in r²SCAN+rVV10.", "r²SCAN+rVV10": 4.23, "one-shot HSE06": 5.44}, {"member": "5 × (H2O taken up) on each face", "note": "The bare film that its change counts from is only metastable, 0.05 J/m² over one that has left the phase, in r²SCAN+rVV10. Some of its molecules are on no cation, and its levels depend on how those are turned, so they aren't compared."}, {"member": "2 × (HF taken up) on each face", "note": "The bare film that its change counts from is only metastable, 0.05 J/m² over one that has left the phase, in r²SCAN+rVV10.", "r²SCAN+rVV10": 4.27, "one-shot HSE06": 5.49}, {"member": "2 × (O replaced by 2 F) on each face", "note": "The bare film that its change counts from is only metastable, 0.05 J/m² over one that has left the phase, in r²SCAN+rVV10.", "r²SCAN+rVV10": 4.3, "one-shot HSE06": 5.51}, {"member": "2 × (O replaced by NH) on each face", "note": "The bare film that its change counts from is only metastable, 0.05 J/m² over one that has left the phase, in r²SCAN+rVV10.", "r²SCAN+rVV10": 3.59, "one-shot HSE06": 4.67}], "agreement": {"margin": 0.05, "one-shot HSE06 against r²SCAN+rVV10": {"on_each_member's_sign": {"agree": 5, "disagree": 0}, "on_each_pair's_order": {"agree": 7, "disagree": 0, "too_close_to_tell": 3}, "mean_difference": 1.19, "mean_absolute_difference_as_percent_of_the_mean_size": 29.7, "mean_absolute_difference_in_changes_between_members_as_percent_of_their_mean_size": 15.0}}}, {"quantity": "the crystal's ionisation energy through the film's faces, as their mean, in eV", "methods_and_checks": [{"for": ["bare"], "about": "Single points, in VASP unless another code is named, on r²SCAN+rVV10 structures that the learned potential PET-MAD searched, at 0 K with static nuclei. One-shot HSE06 is HSE06's energy and levels on r²SCAN+rVV10's orbitals, without self-consistency. The crystals' ionisation energies in HSE06, one-shot or self-consistent, against 9 from photoemission on oxides and GaN: 7% off on average (our mark is 10%), and 3 are too large in size; the changes between them are 71% off (mark 50%), and 24 of 27 go the right way. This missed our marks. A search with twice the effort, from another seed, found a lower form, by over 0.02 J/m², in 0 of 40 bare films that keep their phase. The largest gain was 0.00 J/m², or 0% of their mean surface energy. The records give the forms so found, but a film with no such start may have missed as much. One-shot gaps are wider than self-consistent ones by 10% in TiO2, 32% in CeO2, and within 5% of them in our other compounds that had both."}, {"for": ["2 × (H2O taken up) on each face", "5 × (H2O taken up) on each face", "2 × (HF taken up) on each face", "2 × (O replaced by NH) on each face"], "about": "Single points, in VASP unless another code is named, on r²SCAN+rVV10 structures that the learned potential PET-MAD searched, at 0 K with static nuclei. One-shot HSE06 is HSE06's energy and levels on r²SCAN+rVV10's orbitals, without self-consistency. The crystals' ionisation energies in HSE06, one-shot or self-consistent, against 9 from photoemission on oxides and GaN: 7% off on average (our mark is 10%), and 3 are too large in size; the changes between them are 71% off (mark 50%), and 24 of 27 go the right way. This missed our marks. A search with twice the effort, from another seed, found a lower form, by over 0.02 J/m², in 3 of 34 films with an ending or moved ions that keep their phase. The largest gain was 0.09 J/m², or 8% of their mean surface energy. The records give the forms so found, but a film with no such start may have missed as much. With hydrogen on the faces, the levels depend on which of several nearly tied arrangements is lowest. In 33 of our first 94 watered films with several forms, those within 0.1 eV of each other differed by over 0.5 eV in the vacuum's step, and by up to 1.9 eV, or 30% of an ionisation energy. One-shot gaps are wider than self-consistent ones by 10% in TiO2, 32% in CeO2, and within 5% of them in our other compounds that had both."}, {"for": ["2 × (O replaced by 2 F) on each face"], "about": "Single points, in VASP unless another code is named, on r²SCAN+rVV10 structures that the learned potential PET-MAD searched, at 0 K with static nuclei. One-shot HSE06 is HSE06's energy and levels on r²SCAN+rVV10's orbitals, without self-consistency. The crystals' ionisation energies in HSE06, one-shot or self-consistent, against 9 from photoemission on oxides and GaN: 7% off on average (our mark is 10%), and 3 are too large in size; the changes between them are 71% off (mark 50%), and 24 of 27 go the right way. This missed our marks. A search with twice the effort, from another seed, found a lower form, by over 0.02 J/m², in 3 of 34 films with an ending or moved ions that keep their phase. The largest gain was 0.09 J/m², or 8% of their mean surface energy. The records give the forms so found, but a film with no such start may have missed as much. One-shot gaps are wider than self-consistent ones by 10% in TiO2, 32% in CeO2, and within 5% of them in our other compounds that had both."}], "members": [{"member": "bare", "note": "A film that we count as having left this phase is 0.05 J/m² lower in r²SCAN+rVV10.", "r²SCAN+rVV10": 8.93, "one-shot HSE06": 9.68}, {"member": "2 × (H2O taken up) on each face", "note": "The bare film that its change counts from is only metastable, 0.05 J/m² over one that has left the phase, in r²SCAN+rVV10.", "r²SCAN+rVV10": 7.22, "one-shot HSE06": 7.97}, {"member": "5 × (H2O taken up) on each face", "note": "The bare film that its change counts from is only metastable, 0.05 J/m² over one that has left the phase, in r²SCAN+rVV10. Some of its molecules are on no cation, and its levels depend on how those are turned, so they aren't compared."}, {"member": "2 × (HF taken up) on each face", "note": "The bare film that its change counts from is only metastable, 0.05 J/m² over one that has left the phase, in r²SCAN+rVV10.", "r²SCAN+rVV10": 7.81, "one-shot HSE06": 8.56}, {"member": "2 × (O replaced by 2 F) on each face", "note": "The bare film that its change counts from is only metastable, 0.05 J/m² over one that has left the phase, in r²SCAN+rVV10.", "r²SCAN+rVV10": 8.32, "one-shot HSE06": 9.07}, {"member": "2 × (O replaced by NH) on each face", "note": "The bare film that its change counts from is only metastable, 0.05 J/m² over one that has left the phase, in r²SCAN+rVV10.", "r²SCAN+rVV10": 7.72, "one-shot HSE06": 8.47}], "agreement": {"margin": 0.05, "one-shot HSE06 against r²SCAN+rVV10": {"on_each_member's_sign": {"agree": 5, "disagree": 0}, "on_each_pair's_order": {"agree": 10, "disagree": 0}, "mean_difference": 0.75, "mean_absolute_difference_as_percent_of_the_mean_size": 9.4, "mean_absolute_difference_in_changes_between_members_as_percent_of_their_mean_size": 0.0}}}, {"quantity": "the mean surface stress, in N/m", "methods_and_checks": [{"for": ["bare"], "about": "Single points, in VASP unless another code is named, on r²SCAN+rVV10 structures that the learned potential PET-MAD searched, at 0 K with static nuclei. One-shot HSE06 is HSE06's energy and levels on r²SCAN+rVV10's orbitals, without self-consistency. It hasn't been checked against measurements. A search with twice the effort, from another seed, found a lower form, by over 0.02 J/m², in 0 of 40 bare films that keep their phase. The largest gain was 0.00 J/m², or 0% of their mean surface energy. The records give the forms so found, but a film with no such start may have missed as much."}, {"for": ["2 × (H2O taken up) on each face", "5 × (H2O taken up) on each face", "2 × (HF taken up) on each face", "2 × (O replaced by 2 F) on each face", "2 × (O replaced by NH) on each face"], "about": "Single points, in VASP unless another code is named, on r²SCAN+rVV10 structures that the learned potential PET-MAD searched, at 0 K with static nuclei. One-shot HSE06 is HSE06's energy and levels on r²SCAN+rVV10's orbitals, without self-consistency. It hasn't been checked against measurements. A search with twice the effort, from another seed, found a lower form, by over 0.02 J/m², in 3 of 34 films with an ending or moved ions that keep their phase. The largest gain was 0.09 J/m², or 8% of their mean surface energy. The records give the forms so found, but a film with no such start may have missed as much."}], "members": [{"member": "bare", "note": "A film that we count as having left this phase is 0.05 J/m² lower in r²SCAN+rVV10.", "r²SCAN+rVV10": -3.31}, {"member": "2 × (H2O taken up) on each face", "note": "The bare film that its change counts from is only metastable, 0.05 J/m² over one that has left the phase, in r²SCAN+rVV10.", "r²SCAN+rVV10": -1.14}, {"member": "5 × (H2O taken up) on each face", "note": "The bare film that its change counts from is only metastable, 0.05 J/m² over one that has left the phase, in r²SCAN+rVV10. Some of its molecules are on no cation, and its levels depend on how those are turned, so they aren't compared.", "r²SCAN+rVV10": -1.23}, {"member": "2 × (HF taken up) on each face", "note": "The bare film that its change counts from is only metastable, 0.05 J/m² over one that has left the phase, in r²SCAN+rVV10.", "r²SCAN+rVV10": -0.32}, {"member": "2 × (O replaced by 2 F) on each face", "note": "The bare film that its change counts from is only metastable, 0.05 J/m² over one that has left the phase, in r²SCAN+rVV10.", "r²SCAN+rVV10": -0.46}, {"member": "2 × (O replaced by NH) on each face", "note": "The bare film that its change counts from is only metastable, 0.05 J/m² over one that has left the phase, in r²SCAN+rVV10.", "r²SCAN+rVV10": -3.95}]}, {"quantity": "the mean surface energy of its two faces, against free H2O at 0 K, in J/m²", "methods_and_checks": ["Single points, in VASP unless another code is named, on r²SCAN+rVV10 structures that the learned potential PET-MAD searched, at 0 K with static nuclei. One-shot HSE06 is HSE06's energy and levels on r²SCAN+rVV10's orbitals, without self-consistency. r²SCAN+rVV10's adsorption energies of water, with no vibrations, against 10 heats measured on oxides' powders: 39% off on average (our mark is 25%), and 10 are too large in size; the changes between them are 59% off (mark 50%), and 26 of 33 go the right way. This missed our marks. r²SCAN+rVV10's adsorption energies of water and ammonia, with no vibrations, against 6 from thermal desorption off single faces of TiO2 and MgO: 24% off on average (our mark is 25%), and 5 are too large in size; the changes between them are 40% off (mark 50%), and 6 of 6 go the right way. This met our marks. r²SCAN+rVV10's surface energies with water, against 7 measured on powders: 62% off on average (our mark is 25%), and 0 are too large in size; the changes between them are 92% off (mark 50%), and 13 of 17 go the right way. This missed our marks. A search with twice the effort, from another seed, found a lower form, by over 0.02 J/m², in 3 of 34 films with an ending or moved ions that keep their phase. The largest gain was 0.09 J/m², or 8% of their mean surface energy. The records give the forms so found, but a film with no such start may have missed as much."], "members": [{"member": "2 × (H2O taken up) on each face", "note": "The bare film that its change counts from is only metastable, 0.05 J/m² over one that has left the phase, in r²SCAN+rVV10.", "r²SCAN+rVV10": 0.544, "r²SCAN": 0.404, "PBEsol": 0.364, "LDA": 0.312, "one-shot HSE06": 0.38}, {"member": "5 × (H2O taken up) on each face", "note": "The bare film that its change counts from is only metastable, 0.05 J/m² over one that has left the phase, in r²SCAN+rVV10. Some of its molecules are on no cation, and its levels depend on how those are turned, so they aren't compared.", "r²SCAN+rVV10": -0.274, "r²SCAN": -0.279, "PBEsol": -0.306, "LDA": -0.705, "one-shot HSE06": -0.118}], "agreement": {"margin": 0.02, "all methods": {"on_each_member's_sign": {"agree": 2, "disagree": 0}, "on_each_pair's_order": {"agree": 1, "disagree": 0}}, "r²SCAN against r²SCAN+rVV10": {"on_each_member's_sign": {"agree": 2, "disagree": 0}, "on_each_pair's_order": {"agree": 1, "disagree": 0}, "mean_difference": -0.0725, "mean_absolute_difference_as_percent_of_the_mean_size": 17.7, "mean_absolute_difference_in_changes_between_members_as_percent_of_their_mean_size": 16.5}, "PBEsol against r²SCAN+rVV10": {"on_each_member's_sign": {"agree": 2, "disagree": 0}, "on_each_pair's_order": {"agree": 1, "disagree": 0}, "mean_difference": -0.106, "mean_absolute_difference_as_percent_of_the_mean_size": 25.9, "mean_absolute_difference_in_changes_between_members_as_percent_of_their_mean_size": 18.1}, "LDA against r²SCAN+rVV10": {"on_each_member's_sign": {"agree": 2, "disagree": 0}, "on_each_pair's_order": {"agree": 1, "disagree": 0}, "mean_difference": -0.332, "mean_absolute_difference_as_percent_of_the_mean_size": 81.1, "mean_absolute_difference_in_changes_between_members_as_percent_of_their_mean_size": 24.3}, "one-shot HSE06 against r²SCAN+rVV10": {"on_each_member's_sign": {"agree": 2, "disagree": 0}, "on_each_pair's_order": {"agree": 1, "disagree": 0}, "mean_difference": -0.004, "mean_absolute_difference_as_percent_of_the_mean_size": 39.1, "mean_absolute_difference_in_changes_between_members_as_percent_of_their_mean_size": 39.1}}}, {"quantity": "the film's energy over the compound's usual crystal, against free H2O at 0 K, in meV per cation", "methods_and_checks": ["Single points, in VASP unless another code is named, on r²SCAN+rVV10 structures that the learned potential PET-MAD searched, at 0 K with static nuclei. One-shot HSE06 is HSE06's energy and levels on r²SCAN+rVV10's orbitals, without self-consistency. r²SCAN+rVV10's adsorption energies of water, with no vibrations, against 10 heats measured on oxides' powders: 39% off on average (our mark is 25%), and 10 are too large in size; the changes between them are 59% off (mark 50%), and 26 of 33 go the right way. This missed our marks. r²SCAN+rVV10's adsorption energies of water and ammonia, with no vibrations, against 6 from thermal desorption off single faces of TiO2 and MgO: 24% off on average (our mark is 25%), and 5 are too large in size; the changes between them are 40% off (mark 50%), and 6 of 6 go the right way. This met our marks. r²SCAN+rVV10's surface energies with water, against 7 measured on powders: 62% off on average (our mark is 25%), and 0 are too large in size; the changes between them are 92% off (mark 50%), and 13 of 17 go the right way. This missed our marks. A search with twice the effort, from another seed, found a lower form, by over 0.02 J/m², in 3 of 34 films with an ending or moved ions that keep their phase. The largest gain was 0.09 J/m², or 8% of their mean surface energy. The records give the forms so found, but a film with no such start may have missed as much."], "members": [{"member": "2 × (H2O taken up) on each face", "note": "The bare film that its change counts from is only metastable, 0.05 J/m² over one that has left the phase, in r²SCAN+rVV10.", "r²SCAN+rVV10": 166.0, "r²SCAN": 147.3, "PBEsol": 138.1, "LDA": 109.6, "one-shot HSE06": 155.6}, {"member": "5 × (H2O taken up) on each face", "note": "The bare film that its change counts from is only metastable, 0.05 J/m² over one that has left the phase, in r²SCAN+rVV10. Some of its molecules are on no cation, and its levels depend on how those are turned, so they aren't compared.", "r²SCAN+rVV10": -51.8, "r²SCAN": -34.5, "PBEsol": -40.3, "LDA": -161.3, "one-shot HSE06": 23.0}], "agreement": {"margin": 3.0, "all methods": {"on_each_member's_sign": {"agree": 1, "disagree": 1}, "on_each_pair's_order": {"agree": 1, "disagree": 0}}, "r²SCAN against r²SCAN+rVV10": {"on_each_member's_sign": {"agree": 2, "disagree": 0}, "on_each_pair's_order": {"agree": 1, "disagree": 0}, "mean_difference": -0.7, "mean_absolute_difference_as_percent_of_the_mean_size": 16.5, "mean_absolute_difference_in_changes_between_members_as_percent_of_their_mean_size": 16.5}, "PBEsol against r²SCAN+rVV10": {"on_each_member's_sign": {"agree": 2, "disagree": 0}, "on_each_pair's_order": {"agree": 1, "disagree": 0}, "mean_difference": -8.2, "mean_absolute_difference_as_percent_of_the_mean_size": 18.1, "mean_absolute_difference_in_changes_between_members_as_percent_of_their_mean_size": 18.1}, "LDA against r²SCAN+rVV10": {"on_each_member's_sign": {"agree": 2, "disagree": 0}, "on_each_pair's_order": {"agree": 1, "disagree": 0}, "mean_difference": -83.0, "mean_absolute_difference_as_percent_of_the_mean_size": 76.2, "mean_absolute_difference_in_changes_between_members_as_percent_of_their_mean_size": 24.4}, "one-shot HSE06 against r²SCAN+rVV10": {"on_each_member's_sign": {"agree": 1, "disagree": 1}, "on_each_pair's_order": {"agree": 1, "disagree": 0}, "mean_difference": 32.2, "mean_absolute_difference_as_percent_of_the_mean_size": 39.1, "mean_absolute_difference_in_changes_between_members_as_percent_of_their_mean_size": 39.1}}}, {"quantity": "the energy of the change from the bare film, against free H2O at 0 K, in eV for each (H2O taken up)", "methods_and_checks": ["Single points, in VASP unless another code is named, on r²SCAN+rVV10 structures that the learned potential PET-MAD searched, at 0 K with static nuclei. One-shot HSE06 is HSE06's energy and levels on r²SCAN+rVV10's orbitals, without self-consistency. r²SCAN+rVV10's adsorption energies of water, with no vibrations, against 10 heats measured on oxides' powders: 39% off on average (our mark is 25%), and 10 are too large in size; the changes between them are 59% off (mark 50%), and 26 of 33 go the right way. This missed our marks. r²SCAN+rVV10's adsorption energies of water and ammonia, with no vibrations, against 6 from thermal desorption off single faces of TiO2 and MgO: 24% off on average (our mark is 25%), and 5 are too large in size; the changes between them are 40% off (mark 50%), and 6 of 6 go the right way. This met our marks. r²SCAN+rVV10's surface energies with water, against 7 measured on powders: 62% off on average (our mark is 25%), and 0 are too large in size; the changes between them are 92% off (mark 50%), and 13 of 17 go the right way. This missed our marks. A search with twice the effort, from another seed, found a lower form, by over 0.02 J/m², in 3 of 34 films with an ending or moved ions that keep their phase. The largest gain was 0.09 J/m², or 8% of their mean surface energy. The records give the forms so found, but a film with no such start may have missed as much."], "members": [{"member": "2 × (H2O taken up) on each face", "note": "The bare film that its change counts from is only metastable, 0.05 J/m² over one that has left the phase, in r²SCAN+rVV10.", "r²SCAN+rVV10": -2.286, "r²SCAN": -2.103, "PBEsol": -1.935, "LDA": -2.375, "one-shot HSE06": -1.862}, {"member": "5 × (H2O taken up) on each face", "note": "The bare film that its change counts from is only metastable, 0.05 J/m² over one that has left the phase, in r²SCAN+rVV10. Some of its molecules are on no cation, and its levels depend on how those are turned, so they aren't compared.", "r²SCAN+rVV10": -1.437, "r²SCAN": -1.278, "PBEsol": -1.202, "LDA": -1.6, "one-shot HSE06": -1.063}], "agreement": {"margin": 0.03, "all methods": {"on_each_member's_sign": {"agree": 2, "disagree": 0}, "on_each_pair's_order": {"agree": 1, "disagree": 0}}, "r²SCAN against r²SCAN+rVV10": {"on_each_member's_sign": {"agree": 2, "disagree": 0}, "on_each_pair's_order": {"agree": 1, "disagree": 0}, "mean_difference": 0.171, "mean_absolute_difference_as_percent_of_the_mean_size": 9.2, "mean_absolute_difference_in_changes_between_members_as_percent_of_their_mean_size": 2.8}, "PBEsol against r²SCAN+rVV10": {"on_each_member's_sign": {"agree": 2, "disagree": 0}, "on_each_pair's_order": {"agree": 1, "disagree": 0}, "mean_difference": 0.293, "mean_absolute_difference_as_percent_of_the_mean_size": 15.7, "mean_absolute_difference_in_changes_between_members_as_percent_of_their_mean_size": 13.7}, "LDA against r²SCAN+rVV10": {"on_each_member's_sign": {"agree": 2, "disagree": 0}, "on_each_pair's_order": {"agree": 1, "disagree": 0}, "mean_difference": -0.126, "mean_absolute_difference_as_percent_of_the_mean_size": 6.8, "mean_absolute_difference_in_changes_between_members_as_percent_of_their_mean_size": 8.7}, "one-shot HSE06 against r²SCAN+rVV10": {"on_each_member's_sign": {"agree": 2, "disagree": 0}, "on_each_pair's_order": {"agree": 1, "disagree": 0}, "mean_difference": 0.399, "mean_absolute_difference_as_percent_of_the_mean_size": 21.4, "mean_absolute_difference_in_changes_between_members_as_percent_of_their_mean_size": 5.9}}}]}